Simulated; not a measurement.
{"formula": "GdYPt2Ga4", "space_group": "Amm2", "property": "relaxed structure and formation energy", "method": {"name": "r²SCAN", "program": "dft", "known_error": "On alloys and other crystals with few anions or none in our tests, it missed measured formation enthalpies by 0.05 eV per atom and volumes by 1.5% on average. Its competing phases and elements may have used any of our builds. Put on one zero, their energies agreed within 0.13 meV per atom in nine of ten, but about one magnetic run in fifty ended in another state."}, "notes": ["A learned potential took the relaxation's first steps, and DFT finished it. No distortion of lower symmetry was looked for, except any that an order of spins or orbitals brings, so the crystal may be unstable against one.", "The values with spin–orbit coupling rest on a further run, with no atom moved and the spins started along c. All the others leave it out.", "The hull is built from a list of measured and predicted phases of these elements, in the same method. Most of those were relaxed by a learned potential and then loosely by DFT, which in a few left the potential's cell as it was.", "In our tests the cohesive energies of 22 transition metals missed by 0.4 eV per atom on average, and a compound carries its elements' errors in proportion.", "The states at the Fermi level are averaged over about 0.1 eV.", "A label such as Pt1 counts that element's sites, in the structure's order.", "Our list of phases has no other structure of this formula, so none was compared.", "r²SCAN can choose the wrong magnetic order in a metal."], "caution": "Some of these results are doubtful; see the notes after them.", "structure": {"cell": {"a": 6.629, "b": 4.377, "c": 10.184}, "sites": [["Gd", "2a", 0, 0, 0], ["Y", "2b", 0.5, 0, 0.1713], ["Pt", "2a", 0, 0, 0.288], ["Pt", "2b", 0.5, 0, 0.8826], ["Ga", "4c", 0.197, 0, 0.716], ["Ga", "4c", 0.3041, 0, 0.4542]], "relaxed_in": "r²SCAN", "before_relaxation": {"source": "a calculated one from the Open Quantum Materials Database", "space_group": "Amm2", "cell": {"a": 6.743, "b": 4.372, "c": 10.251}, "sites": [["Gd", "2a", 0, 0, 0], ["Y", "2b", 0.5, 0, 0.1638], ["Pt", "2a", 0, 0, 0.2876], ["Pt", "2b", 0.5, 0, 0.8761], ["Ga", "4c", 0.1976, 0, 0.7138], ["Ga", "4c", 0.3032, 0, 0.4494]]}}, "values": {"formation_energy_eV_per_atom": -0.994, "energy_above_hull_meV_per_atom": 1, "cohesive_energy_eV_per_atom": 4.85, "band_gap_eV": 0.0, "states_at_fermi_level_per_eV_per_atom": 0.35, "unenhanced_sommerfeld_coefficient_mJ_per_K2_per_mol_of_atoms": 0.82, "density_g_per_cm3": 10.29, "volume_Å3_per_atom": 18.47, "magnetic_order": "antiferromagnetic", "kind_of_order_is_decided_in_this_method": false, "net_moment_μB_per_formula_unit": 0.0, "formation_energy_with_spin_orbit_eV_per_atom": -0.987, "band_gap_with_spin_orbit_eV": 0.0, "states_at_fermi_level_with_spin_orbit_per_eV_per_atom": 0.35, "dimensions_of_bonding": 3, "is_polar": true, "nearest_neighbours_Å": {"Ga–Ga": 2.6, "Pt–Ga": 2.63, "Gd–Pt": 2.93, "Y–Pt": 2.94}, "neighbours": {"Gd": "3 Pt (1 at 2.93 and 2 at 3.07 Å), 10 Ga (4 at 3.01, 2 at 3.17 and 4 at 3.37 Å) and 2 Y at 3.75 Å [2 more Pt at 3.52 Å]", "Y": "3 Pt (1 at 2.94 and 2 at 3.07 Å), 10 Ga (4 at 3.01, 2 at 3.16 and 4 at 3.37 Å) and 2 Gd at 3.75 Å [2 more Pt at 3.52 Å]", "Pt1": "6 Ga (2 at 2.63 and 4 at 2.65 Å) and 3 Gd (1 at 2.93 and 2 at 3.07 Å)", "Pt2": "6 Ga (2 at 2.63 and 4 at 2.65 Å) and 3 Y (1 at 2.94 and 2 at 3.07 Å)", "Ga1": "2 Ga at 2.61 and 2.76 Å, 3 Pt (1 at 2.63 and 2 at 2.65 Å), 2 Y at 3.01 Å and 3 Gd (1 at 3.17 and 2 at 3.37 Å) [2 more Ga at 3.34 Å]", "Ga2": "2 Ga at 2.60 and 2.76 Å, 3 Pt (1 at 2.63 and 2 at 2.65 Å), 2 Gd at 3.01 Å and 3 Y (1 at 3.16 and 2 at 3.37 Å) [2 more Ga at 3.34 Å]"}, "lowest_mixture_of_other_formulas": [{"formula": "GdPtGa2", "space_group": "Cmcm", "share_of_atoms": 0.5, "formation_energy_eV_per_atom": -0.973, "structure_is_from": "OQMD"}, {"formula": "YPtGa2", "space_group": "Cmcm", "share_of_atoms": 0.5, "formation_energy_eV_per_atom": -1.015, "structure_is_by_analogy": true}], "energy_above_that_mixture_meV_per_atom": 1}, "notes_on_the_results": {"notes": ["The formation energy is relative to ferromagnetic hcp Gd, hcp Y (ferromagnetic in r²SCAN, unlike the real metal; the moments lower that metal by about 40 meV per Y atom), fcc Pt and α-Ga.", "The magnetic order is undecided, since the lowest states are too close to rank with confidence."]}, "run_times": {"relaxation_and_ground_state": ["The learned potential PET-OMat, first guess at the structure, which DFT may not use (8 atoms): 7 s on 4 vCPUs (Intel Xeon).", "r²SCAN single point, 5 runs (8 atoms, spin-polarised): from 21 s (72 k-points) to 47 s (320 k-points, light settings) on 4 vCPUs, summing to 2.5 min.", "r²SCAN single point, 8 runs (spin-polarised): from 21 s (16 atoms, 120 k-points, light settings) to 90 s (16 atoms, 378 k-points) on 16 vCPUs (Intel Xeon), summing to 5.5 min.", "r²SCAN relaxation, 3 runs (8 atoms, spin-polarised): from 30 s (240 k-points, 4 steps) to 41 s (600 k-points, 5 steps) on 16 vCPUs (Intel Xeon), summing to 1.7 min.", "r²SCAN single point with band energies (16 atoms, 378 k-points, bands at 222 k-points, spin-polarised): 9.8 min on 16 vCPUs (Intel Xeon).", "r²SCAN single point with density of states (16 atoms, 90 k-points, 720-point k-mesh for the density of states, spin-polarised): 85 s on 16 vCPUs (Intel Xeon).", "r²SCAN+SOC single point with density of states (16 atoms, 90 k-points, 720-point k-mesh for the density of states): 3.7 min on 16 vCPUs (Intel Xeon).", "Together these used 6.1 vCPU-hours."]}}